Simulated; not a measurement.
{"formula": "SrYMg4", "space_group": "F-43m", "property": "relaxed structure and formation energy", "method": {"name": "r²SCAN", "program": "dft", "known_error": "On alloys and other crystals with few anions or none in our tests, it missed measured formation enthalpies by 0.05 eV per atom and volumes by 1.5% on average. Its competing phases and elements may have used any of our builds. Put on one zero, their energies agreed within 0.13 meV per atom in nine of ten, but about one magnetic run in fifty ended in another state."}, "notes": ["A learned potential took the relaxation's first steps, and DFT finished it. No distortion of lower symmetry was looked for, except any that an order of spins or orbitals brings, so the crystal may be unstable against one.", "The hull is built from a list of measured and predicted phases of these elements, in the same method. Most of those were relaxed by a learned potential and then loosely by DFT, which in a few left the potential's cell as it was.", "In our tests the cohesive energies of 22 transition metals missed by 0.4 eV per atom on average, and a compound carries its elements' errors in proportion.", "The states at the Fermi level are averaged over about 0.1 eV.", "The formation energy is relative to fcc Sr (ferromagnetic in r²SCAN, unlike the real metal; the moments lower that metal by about 8 meV per Sr atom), hcp Y (ferromagnetic in r²SCAN, unlike the real metal; the moments lower that metal by about 40 meV per Y atom) and hcp Mg.", "Our list of phases has no other structure of this formula, so none was compared."], "values": {"formation_energy_eV_per_atom": -0.078, "energy_above_hull_meV_per_atom": 31, "cohesive_energy_eV_per_atom": 2.2, "band_gap_eV": 0.0, "states_at_fermi_level_per_eV_per_atom": 0.64, "unenhanced_sommerfeld_coefficient_mJ_per_K2_per_mol_of_atoms": 1.51, "density_g_per_cm3": 2.67, "volume_Å3_per_atom": 28.36, "magnetic_order": "none", "dimensions_of_bonding": 3, "is_polar": false, "nearest_neighbours_Å": {"Mg–Mg": 3.08, "Y–Mg": 3.64, "Sr–Mg": 3.65}, "neighbours": {"Sr": "12 Mg at 3.65 Å and 4 Y at 3.81 Å", "Y": "12 Mg at 3.64 Å and 4 Sr at 3.81 Å", "Mg": "6 Mg (3 at 3.08 and 3 at 3.14 Å), 3 Y at 3.64 Å and 3 Sr at 3.65 Å [icosahedron]"}, "lowest_mixture_of_other_formulas": [{"formula": "SrMg2", "space_group": "P6_3/mmc", "share_of_atoms": 0.5, "formation_energy_eV_per_atom": -0.111, "structure_is_from": "the Materials Project"}, {"formula": "YMg2", "space_group": "P6_3/mmc", "share_of_atoms": 0.5, "formation_energy_eV_per_atom": -0.108, "structure_is_from": "the Materials Project"}], "energy_above_that_mixture_meV_per_atom": 31}, "structure": {"cell": {"a": 8.796}, "sites": [["Sr", "4a", 0, 0, 0], ["Y", "4c", 0.25, 0.25, 0.25], ["Mg", "16e", 0.6239, 0.6239, 0.6239]], "relaxed_in": "r²SCAN", "before_relaxation": {"source": "a calculated one from the Alexandria database", "space_group": "F-43m", "cell": {"a": 8.8}, "sites": [["Sr", "4a", 0, 0, 0], ["Y", "4c", 0.25, 0.25, 0.25], ["Mg", "16e", 0.624, 0.624, 0.624]]}}, "notes_on_the_results": {"notes": ["No lower state came from starting with parallel or opposed spins."]}, "run_times": {"relaxation_and_ground_state": ["The learned potential PET-MAD, first guess at the structure, which DFT may not use (6 atoms): 12 s on 4 vCPUs (Intel Xeon).", "r²SCAN single point, 7 runs: from 6 s (6 atoms, 6×6×6 k-mesh, light settings) to 18 s (12 atoms, 108 k-points, spin-polarised, light settings) on 4 vCPUs (AMD EPYC), summing to 79 s.", "r²SCAN relaxation (6 atoms, 6×6×6 k-mesh, 4 steps): 10 s on 4 vCPUs (AMD EPYC).", "r²SCAN single point with band energies (6 atoms, 7×7×7 k-mesh, bands at 68 k-points): 15 s on 4 vCPUs (AMD EPYC).", "Together these used 7.7 vCPU-minutes."]}}